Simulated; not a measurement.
{"formula": "C18H14ClN3O3", "space_group": "P-1", "property": "Bader charges", "method": {"name": "r²SCAN+rVV10, with Bader's analysis of the density", "program": "our DFT code", "known_error": "In our tests on over 100 crystals, our DFT code's and VASP's mean charges of an element differed by 0.01 e in the median, and by about 0.3 e at most, in perchlorates, where our DFT code's match a calculation with all the electrons."}, "notes": ["Sites are numbered by element in the order of the structure's list, and are given only where an element's atoms differ by 0.05 e or more.", "A Bader charge is not an oxidation state: in a salt it's usually smaller, and in an alloy it also counts how the atoms share the space.", "Our own script averages the atoms' charges, and gives any maximum of the density on a bond between two like atoms of a non-metal or metalloid to those atoms.", "The remaining notes are on the crystal's structure and ground state.", "In a crystal of molecules, the gap in r²SCAN+rVV10 was typically 35 to 45% narrower than by G₀W₀ in our tests."], "values": {"mean_charges_e": {"C": 0.25, "H": 0.25, "O": -1.24, "N": -1.34, "Cl": -0.25}, "charges_of_unlike_sites_e": {"C1": -0.04, "C2": -0.04, "C3": 0.34, "C4": 1.5, "C5": 0.02, "C6": 0.04, "C7": -0.01, "C8": 0.42, "C9": -0.05, "C10": 0.05, "C11": 0.0, "C12": 0.02, "C13": 0.01, "C14": 1.13, "C15": -0.05, "C16": 0.1, "C17": 0.19, "C18": 0.88, "H1": 0.07, "H2": 0.54, "H3": 0.09, "H4": 0.1, "H5": 0.61, "H6": 0.08, "H7": 0.46, "H8": 0.07, "H9": 0.62, "H10": 0.1, "H11": 0.07, "H12": 0.5, "H13": 0.05, "H14": 0.08, "O1": -1.25, "O2": -1.2, "O3": -1.26, "N1": -1.37, "N2": -1.31, "N3": -1.33}, "mean_basin_volumes_Å3": {"C": 9.3, "H": 4.9, "O": 17.4, "N": 18.0, "Cl": 31.6}}, "structure": {"cell": {"a": 8.229, "b": 8.814, "c": 11.682, "alpha": 75.8, "beta": 69.63, "gamma": 77.71}, "sites": [["C", "2i", 0.0158, 0.0446, 0.3481], ["C", "2i", 0.0616, 0.0833, 0.6461], ["C", "2i", 0.0878, 0.8084, 0.64], ["C", "2i", 0.1831, 0.2367, 0.3407], ["C", "2i", 0.1783, 0.0992, 0.9327], ["C", "2i", 0.1779, 0.2607, 0.8941], ["C", "2i", 0.2001, 0.0626, 0.333], ["C", "2i", 0.2346, 0.0219, 0.0337], ["C", "2i", 0.2405, 0.0601, 0.632], ["C", "2i", 0.2396, 0.3403, 0.9561], ["C", "2i", 0.2649, 0.7829, 0.626], ["C", "2i", 0.2932, 0.1004, 0.0982], ["C", "2i", 0.2988, 0.2622, 0.0556], ["C", "2i", 0.2956, 0.7736, 0.1543], ["C", "2i", 0.3398, 0.912, 0.6231], ["C", "2i", 0.3412, 0.0153, 0.2131], ["C", "2i", 0.3635, 0.8389, 0.2201], ["C", "2i", 0.4416, 0.7344, 0.303], ["H", "2i", 0.0114, 0.7991, 0.3506], ["H", "2i", 0.0411, 0.5905, 0.6175], ["H", "2i", 0.1345, 0.3229, 0.8153], ["H", "2i", 0.1353, 0.0321, 0.885], ["H", "2i", 0.2223, 0.409, 0.4738], ["H", "2i", 0.2432, 0.9929, 0.4117], ["H", "2i", 0.2482, 0.5891, 0.1037], ["H", "2i", 0.3022, 0.1595, 0.6264], ["H", "2i", 0.2996, 0.4257, 0.5717], ["H", "2i", 0.3429, 0.6684, 0.6165], ["H", "2i", 0.3512, 0.3252, 0.1006], ["H", "2i", 0.3192, 0.5355, 0.2342], ["H", "2i", 0.4638, 0.05, 0.2089], ["H", "2i", 0.4783, 0.8949, 0.612], ["O", "2i", 0.1887, 0.4383, 0.5548], ["O", "2i", 0.2268, 0.8615, 0.0659], ["O", "2i", 0.3016, 0.3071, 0.3349], ["N", "2i", 0.0146, 0.3016, 0.3561], ["N", "2i", 0.2854, 0.6207, 0.1673], ["N", "2i", 0.4916, 0.3554, 0.6299], ["Cl", "2i", 0.2441, 0.5426, 0.9056]], "relaxed_in": "r²SCAN+rVV10", "starting_structure": "a measured one from the Crystallography Open Database"}, "ground_state": {"method": "r²SCAN+rVV10", "program": "our DFT code", "energy_above_hull_meV_per_atom": 249, "magnetic_order": "none"}, "notes_on_the_results": {"notes": ["The remaining notes are on the crystal's structure and ground state.", "Its volume ends 8% smaller than in the measured structure from which it began. The calculation leaves out thermal and zero-point expansion."]}, "run_times": {"this_property": ["Our DFT code, r²SCAN+rVV10 single point with Bader charges (78 atoms, 60 k-points): 71 s on 16 vCPUs (Intel Xeon)."]}}